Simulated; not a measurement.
{"formula": "FeTiO3", "space_group": "P1", "property": "refractive index and optical absorption", "method": {"name": "r²SCAN+U by independent particles, moved to HSE06's gap, without excitons, local fields, phonons or spin–orbit coupling", "program": "dft", "known_error": "We have no test on magnets, and in our tests on 54 other crystals with direct gaps over 1.2 eV, it missed the refractive index measured below the gap by 3% on average."}, "notes": ["In a magnet one shift for all transitions is crude, and those within an ion's own shell, which colour many such crystals, are missing.", "The onsets share the error of HSE06's gap. In our tests on 44 magnetic insulators of 3d metals, HSE06 missed the measured gap, mostly an edge of absorption, by 0.7 eV on average, and was usually too wide.", "The remaining notes are on the crystal's structure and ground state.", "The crystal's structure is within 0.1 Å of space group P-1.", "In our tests on oxides, the gap in r²SCAN with a U missed measured ones by 0.5 eV on average, and was about as often too wide as too narrow.", "r²SCAN+U can choose the wrong magnetic order, or give one to a crystal that really has none.", "With a U, an order of the d orbitals can distort a crystal far more than it really does."], "caution": "The crystal's structure or ground state is in some doubt; see the notes after the results.", "structure": {"cell": {"a": 5.078, "b": 5.108, "c": 5.515, "alpha": 116.76, "beta": 90.01, "gamma": 119.75}, "sites": [["Fe", "1a", 0, 0, 0], ["Fe", "1a", 0.2949, 0.5789, 0.8706], ["Ti", "1a", 0.501, 0.9979, 0.497], ["Ti", "1a", 0.7912, 0.5811, 0.374], ["O", "1a", 0.0818, 0.7764, 0.1919], ["O", "1a", 0.2027, 0.8017, 0.6663], ["O", "1a", 0.426, 0.5145, 0.2059], ["O", "1a", 0.585, 0.4562, 0.6677], ["O", "1a", 0.6946, 0.1242, 0.2058], ["O", "1a", 0.8633, 0.0686, 0.6753]], "relaxed_in": "r²SCAN+U (U = 2.5 eV on Fe and 1.4 eV on Ti)", "starting_structure": "a measured one from the Crystallography Open Database"}, "values": {"refractive_index_at_long_wavelengths": 2.32, "electronic_permittivity": 5.37, "refractive_index_at_589_nm": 2.47, "refractive_index_at_589_nm_by_polarisation": {"perpendicular to the ab plane": 2.37, "at 33° from b": 2.52, "at 3° from a": 2.53}, "birefringence_at_long_wavelengths": 0.142, "birefringence_at_589_nm": 0.156, "abbe_number": null, "onset_of_direct_absorption_at_1_per_μm_eV": 2.57, "onset_above_band_gap_eV": 0.07, "onset_of_direct_absorption_at_10_per_μm_eV": 2.68, "direct_absorption_at_589_nm_per_μm": 0, "efficiency_of_an_ideal_solar_cell_0.5_μm_thick_by_direct_absorption_percent": 10.7}, "measured": ["Measured on FeTiO3 (ilmenite, R-3): refractive index 2.7 (at 589 nm, in the basal plane)."], "ground_state": {"method": "r²SCAN+U", "program": "dft", "energy_above_hull_meV_per_atom": 0, "magnetic_order": "antiferromagnetic"}, "notes_on_the_results": {"notes": ["Every transition is moved up by 0.52 eV, which makes the least direct gap 2.57 eV, as in HSE06. The band gap in HSE06 is 2.50 eV, and without phonons nothing is absorbed between the two.", "The transition across r²SCAN+U's least direct gap is weak: its Kane energy 2|p|²/m is 0.05 eV, as a mean over polarisations. No transition at that point up to 3.0 eV higher has a mean Kane energy of 1 eV.", "The polarisations' onsets lie close together: their spread, from where one reaches 1 per μm to where all do, is 0.01 eV.", "Up to 10 eV, the mean ε₂, smoothed, has peaks of 1.7 at 2.8 eV, 4.4 at 4.2 eV, 5.6 at 5.8 eV and 6.7 at 8.1 eV.", "The mean index rises by 0.3085 from 656 to 486 nm, for an Abbe number of 4.8, which doesn't count, since the crystal absorbs at or near those wavelengths.", "Sunlight (AM1.5G) offers 6.2 mA/cm² above the band gap of 2.50 eV, of which a film 500 nm thick on a mirror, with no reflection at its front, absorbs 5.3. With only the radiative loss of a perfect absorber with that gap, a film's efficiency would be 10.7%.", "The remaining notes are on the crystal's structure and ground state.", "The crystal's relaxation began in space group R-3 with 10 atoms in the primitive cell, and didn't keep that symmetry.", "One compound that might be among its lowest competing phases, Fe₁₅Ti₁₃O₄₂ (from the Materials Project, space group P1, with 70 atoms in its primitive cell), went uncalculated, so the energy above the hull may be too low."]}, "run_times": {"this_property": ["HSE06 single point with band energies (20 atoms, 32 k-points, bands at 1 k-point, spin-polarised): 16 min on 16 vCPUs (AMD EPYC).", "r²SCAN+U single point with independent-particle optics, 2 runs (20 atoms, 192 k-points, spin-polarised): 2.6 min (1 k-point for the optics, 67 empty bands) and 18 min (91 empty bands) on 16 vCPUs.", "Together these used 9.9 vCPU-hours."]}}